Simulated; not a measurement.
{"formula": "MgPd4Ga3", "space_group": "R-3m", "property": "Bader charges", "method": {"name": "r²SCAN, with Bader's analysis of the density", "program": "our DFT code", "known_error": "In our tests on over 100 crystals, our DFT code's and VASP's mean charges of an element differed by 0.01 e in the median, and by about 0.3 e at most, in perchlorates, where our DFT code's match a calculation with all the electrons."}, "notes": ["Sites are numbered by element in the order of the structure's list, and are given only where an element's atoms differ by 0.05 e or more.", "A Bader charge is not an oxidation state: in a salt it's usually smaller, and in an alloy it also counts how the atoms share the space.", "Our own script averages the atoms' charges, and gives any maximum of the density on a bond between two like atoms of a non-metal or metalloid to those atoms.", "Electrons between the atoms, as in an electride, count as an atom's unless the density has a maximum there."], "caution": "The crystal's structure or ground state is in some doubt; see the notes after the results.", "structure": {"cell": {"a": 4.372, "c": 21.38}, "sites": [["Mg", "3a", 0, 0, 0], ["Pd", "6c", 0, 0, 0.1297], ["Pd", "6c", 0, 0, 0.3816], ["Ga", "3b", 0, 0, 0.5], ["Ga", "6c", 0, 0, 0.2552]], "relaxed_in": "r²SCAN", "starting_structure": "a calculated one from the Alexandria database"}, "values": {"mean_charges_e": {"Mg": 1.62, "Pd": -0.76, "Ga": 0.48}, "charges_of_unlike_sites_e": {"Pd1": -0.61, "Pd2": -0.92, "Ga1": 0.61, "Ga2": 0.41}, "mean_basin_volumes_Å3": {"Mg": 5.3, "Pd": 18.5, "Ga": 12.8}}, "ground_state": {"method": "r²SCAN", "program": "our DFT code", "energy_above_hull_meV_per_atom": 31, "magnetic_order": "none"}, "notes_on_the_results": {"notes": ["The remaining notes are on the crystal's structure and ground state.", "Another structure of this formula, one built by analogy with a form of Pd₄Ga₃Al, in space group R3, lies 18 meV per atom below the crystal."]}, "run_times": {"this_property": ["Our DFT code, r²SCAN single point with Bader charges (8 atoms, 864 k-points): 27 s on 4 vCPUs (AMD EPYC)."]}}